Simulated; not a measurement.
{"formula": "NaSi", "space_group": "C2/c", "property": "point defect", "of": {"defect": "C on Si's site", "site": ["Si", "8f", 0.0644, 0.1973, 0.6912]}, "method": {"name": "r²SCAN supercell at one k-point, searched from several starting structures in PBEsol, corrected for its size, and set against HSE06's band edges", "program": "VASP 6.6.1, with our DFT code for the band edges and the permittivity, and pydefect 0.10.1 for the correction"}, "notes": ["Aligned by the mean electrostatic potential, HSE06's valence-band top lies 0.19 eV below r²SCAN's, and its conduction-band bottom 0.01 eV below r²SCAN's, whose gap is 1.50 eV with the supercell's settings. Unless it is said below, a deep level stays put while those edges move, so its depth changes by that edge's shift.", "The remaining notes are on the crystal's structure and ground state.", "The gap in r²SCAN is typically 20 to 30% too narrow, by our tests."], "caution": "Some of these results are doubtful; see the notes after them.", "values": {"host_band_gap_eV": 1.68, "stable_charges": [0], "transition_levels": [], "formation_energy_with_fermi_level_at_valence_band_top_eV": {"+2": 2.53, "+1": 2.3, "0": 2.2, "-1": 4.04, "-2": 6.16}, "formation_energy_with_fermi_level_in_mid_gap_eV": 2.2, "growth_for_these_energies": {"favours_the_defect": "most", "chemical_potentials_from_elements_at_0_K_eV": {"C": -0.46, "Si": -0.14}, "in_equilibrium_with": ["elemental Na", "solid SiC from the Materials Project"]}}, "structure": {"cell": {"a": 12.096, "b": 6.43, "c": 11.062, "beta": 118.26}, "sites": [["Na", "8f", 0.1348, 0.0907, 0.4563], ["Na", "8f", 0.1455, 0.3358, 0.1439], ["Si", "8f", 0.0644, 0.1973, 0.6912], ["Si", "8f", 0.0951, 0.4557, 0.8583]], "relaxed_in": "r²SCAN", "starting_structure": "a measured one from the Crystallography Open Database"}, "ground_state": {"method": "r²SCAN", "program": "our DFT code", "energy_above_hull_meV_per_atom": 0, "magnetic_order": "none"}, "notes_on_the_results": {"notes": ["Charges from +2 to −2 were calculated, in a supercell of 48 atoms whose images lie 11.1 Å apart. There, at one mean-value k-point, away from Γ, VASP relaxed 18 defect structures with PBEsol, and then, with r²SCAN, the best at each charge that the defect held. A relaxation stops, often at its first step in the second functional, once it is predicted to gain under 4 meV more in the first or 8 meV in the second, and that gain is counted. One that runs out of steps may have up to 50 meV left. The size correction (after Kumagai and Oba) uses a static permittivity of 12.3 to 16.2 by axis. Of two sites it is on the one that is lowest at a charge of 0, by 0.06 eV in PBEsol. Its other charges were started only there, and on another site its levels may differ.", "The defect is neutral at every Fermi level, with no level in the gap. No positive state was found to be stable in the gap (though the crossing (+1/0) lies only 0.10 eV inside the valence band). No negative state was found to be stable in the gap (though the crossing (0/−1) lies only 0.16 eV inside the conduction band).", "At a charge of 0, it has 3 Si at 1.97 to 2.00 Å and 1 Na at 2.48 Å, where Si had 3 Si at 2.38 to 2.46 Å and 1 Na at 2.86 Å, and lies 0.6 Å off the site, and one Na atom has moved 1.2 Å towards the defect's site.", "At a charge of +2 it or the atoms near it can rearrange, but the best such structure that was found misses being stable by 0.33 eV where it comes nearest: it has 3 Si at 1.84 to 2.56 Å and 1 Na at 2.58 Å, where Si had 3 Si at 2.38 to 2.46 Å and 1 Na at 2.86 Å, and lies 0.6 Å off the site, and one Si atom has moved 0.7 Å towards the defect's site.", "At a charge of −1 and −2, where it isn't stable, the last carriers may be the band's own, which only so small a cell holds near the defect. An electron that might trap itself beside it wasn't sought. Only the nearest neighbours are listed, so longer bonds may be left out."], "on_the_method": {"known_error": "This sort of defect wasn't checked systematically, but donors' levels deeper than 0.1 eV were 0.4 eV from measured ones on average, and anion vacancies' 0.6 eV; formation energies were 0.5 eV off for Schottky and Frenkel pairs, nearly all in halides, and a like calculation of neutral oxygen vacancies was 0.8 eV off."}}, "run_times": {"this_property": ["Our DFT code, r²SCAN single point (16 atoms, 24 k-points): 5 s on 4 vCPUs (AMD EPYC).", "Our DFT code, HSE06 single point with band energies (16 atoms, 60 k-points, bands at 4 k-points): 2.6 min on 32 vCPUs (Intel Xeon).", "Our DFT code, r²SCAN single point with band energies (16 atoms, 60 k-points, bands at 4 k-points): 8 s on 4 vCPUs (AMD EPYC 9R45).", "Our DFT code, r²SCAN DFPT Γ-point phonons, permittivity and Born charges with their ground state (16 atoms, 48 k-points, further k-points of its own for the field's response): 78 s on 16 vCPUs (AMD EPYC).", "pydefect, finite-size charge corrections, 26 runs: 2 to 4 s each on 4 vCPUs, summing to 76 s.", "Its runs, timed or not, include those on the perfect crystal, and any on an element, but not those behind its hull of competing phases."]}}